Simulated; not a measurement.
{"series": "Wet etching by water, with 1 further water molecule: Ga(OH)₂(H₂O) bound to an element of group V", "what_changes": "the group that leaves", "about": "These values are gathered from the members' own records, and the series may have further members that aren't given here. A pair of members is compared in the methods that have both. The methods disagree on it if two put it in opposite orders, each by more than any stated margin, and it's otherwise too close to tell if one is within that margin. Signs are counted likewise. A percentage is null where the mean size is within the margin. Agreement between methods doesn't show that they're right.", "quantities": [{"quantity": "the free-energy barrier at 25 °C, in kJ/mol, as the largest rise from the separate reactants, their complex or an intermediate", "methods_and_checks": ["Each cluster is a free molecule, whose name gives the bond that breaks after a dash, or as atoms 1 and 2 of its SMILES, and one step's rate isn't a film's etch rate. The functionals' values are def2-TZVPD single points by PySCF 2.15.1, in SMD water unless another continuum is named, on B3LYP-D4's structures, which a learned potential proposed, and with B3LYP-D4's vibrations. Any CCSD(T) is Psi4 1.11's DLPNO, with MP2's correction to the basis limit and ωB97M-V's solvation. The separate reactants are the cluster alone, and the etchant with its waters, each at 1 mol/L but for water, which is pure. Every method's barrier is along the path whose top is the lowest found by ωB97M-V, though it may start from a minimum beside that path, and every method's highest free energy is on that same path, which needn't be the lowest by the other methods. These calculations missed their check against measurements. ωB97M-V's barriers are 13 kJ/mol (17%) off on average for molecules in water, and order 49 of 53 clearly different pairs rightly, but its differences are about as far off as the measured ones are large. Against films' etch rates it's 27 kJ/mol (30%) off for Si, Ge and their compounds, and 44 (54%) too low for metals' oxides. It orders only 24 of 35 clear pairs of films rightly, and wrongly makes nitride faster than silica in dilute HF, and Ge slower than Si in H₂O₂.", "A metal starts with at most four neighbours here, fewer than it has in many solids, and so may react far more easily than its film. Its levels include its uptake of water, which is taken to be fast, so they aren't like for like with a nonmetal's. It can take up only the case's own few waters, which it shares with any second metal, so it may still have too few."], "members": [{"member": "Ga(OH)₂(H₂O)–PH₂", "note": "Hydrolysis.", "ωB97M-V": 75.2, "PBE0-D3(BJ)": 60.1, "r²SCAN-D4": 56.1, "LC-ωPBE-D3(BJ)": 60.7, "CCSD(T)": 81.2, "ωB97M-V in C-PCM": 77.3}, {"member": "Ga(OH)₂(H₂O)–AsH₂", "note": "Hydrolysis.", "ωB97M-V": 83.4, "PBE0-D3(BJ)": 66.7, "r²SCAN-D4": 64.0, "LC-ωPBE-D3(BJ)": 68.0, "ωB97M-V in C-PCM": 91.2}], "agreement": {"margin": 4.0, "all methods": {"on_each_member's_sign": {"agree": 2, "disagree": 0}, "on_each_pair's_order": {"agree": 1, "disagree": 0}}, "PBE0-D3(BJ) against ωB97M-V": {"on_each_member's_sign": {"agree": 2, "disagree": 0}, "on_each_pair's_order": {"agree": 1, "disagree": 0}, "mean_difference": -15.9, "mean_absolute_difference_as_percent_of_the_mean_size": 20.1, "mean_absolute_difference_in_changes_between_members_as_percent_of_their_mean_size": 19.5}, "r²SCAN-D4 against ωB97M-V": {"on_each_member's_sign": {"agree": 2, "disagree": 0}, "on_each_pair's_order": {"agree": 1, "disagree": 0}, "mean_difference": -19.3, "mean_absolute_difference_as_percent_of_the_mean_size": 24.3, "mean_absolute_difference_in_changes_between_members_as_percent_of_their_mean_size": 3.7}, "LC-ωPBE-D3(BJ) against ωB97M-V": {"on_each_member's_sign": {"agree": 2, "disagree": 0}, "on_each_pair's_order": {"agree": 1, "disagree": 0}, "mean_difference": -15.0, "mean_absolute_difference_as_percent_of_the_mean_size": 18.9, "mean_absolute_difference_in_changes_between_members_as_percent_of_their_mean_size": 11.0}, "ωB97M-V in C-PCM against ωB97M-V": {"on_each_member's_sign": {"agree": 2, "disagree": 0}, "on_each_pair's_order": {"agree": 1, "disagree": 0}, "mean_difference": 4.95, "mean_absolute_difference_as_percent_of_the_mean_size": 6.2, "mean_absolute_difference_in_changes_between_members_as_percent_of_their_mean_size": 69.5}}}, {"quantity": "the path's highest free energy above the separate reactants at 25 °C, in kJ/mol", "methods_and_checks": ["Each cluster is a free molecule, whose name gives the bond that breaks after a dash, or as atoms 1 and 2 of its SMILES, and one step's rate isn't a film's etch rate. The functionals' values are def2-TZVPD single points by PySCF 2.15.1, in SMD water unless another continuum is named, on B3LYP-D4's structures, which a learned potential proposed, and with B3LYP-D4's vibrations. Any CCSD(T) is Psi4 1.11's DLPNO, with MP2's correction to the basis limit and ωB97M-V's solvation. The separate reactants are the cluster alone, and the etchant with its waters, each at 1 mol/L but for water, which is pure. Every method's barrier is along the path whose top is the lowest found by ωB97M-V, though it may start from a minimum beside that path, and every method's highest free energy is on that same path, which needn't be the lowest by the other methods. These calculations missed their check against measurements. ωB97M-V's barriers are 13 kJ/mol (17%) off on average for molecules in water, and order 49 of 53 clearly different pairs rightly, but its differences are about as far off as the measured ones are large. Against films' etch rates it's 27 kJ/mol (30%) off for Si, Ge and their compounds, and 44 (54%) too low for metals' oxides. It orders only 24 of 35 clear pairs of films rightly, and wrongly makes nitride faster than silica in dilute HF, and Ge slower than Si in H₂O₂.", "A metal starts with at most four neighbours here, fewer than it has in many solids, and so may react far more easily than its film. Its levels include its uptake of water, which is taken to be fast, so they aren't like for like with a nonmetal's. It can take up only the case's own few waters, which it shares with any second metal, so it may still have too few."], "members": [{"member": "Ga(OH)₂(H₂O)–PH₂", "ωB97M-V": 75.2, "PBE0-D3(BJ)": 54.8, "r²SCAN-D4": 48.6, "LC-ωPBE-D3(BJ)": 60.7, "CCSD(T)": 81.2, "ωB97M-V in C-PCM": 70.3}, {"member": "Ga(OH)₂(H₂O)–AsH₂", "ωB97M-V": 83.4, "PBE0-D3(BJ)": 65.1, "r²SCAN-D4": 60.1, "LC-ωPBE-D3(BJ)": 68.0, "ωB97M-V in C-PCM": 87.1}], "agreement": {"margin": 4.0, "all methods": {"on_each_member's_sign": {"agree": 2, "disagree": 0}, "on_each_pair's_order": {"agree": 1, "disagree": 0}}, "PBE0-D3(BJ) against ωB97M-V": {"on_each_member's_sign": {"agree": 2, "disagree": 0}, "on_each_pair's_order": {"agree": 1, "disagree": 0}, "mean_difference": -19.4, "mean_absolute_difference_as_percent_of_the_mean_size": 24.4, "mean_absolute_difference_in_changes_between_members_as_percent_of_their_mean_size": 25.6}, "r²SCAN-D4 against ωB97M-V": {"on_each_member's_sign": {"agree": 2, "disagree": 0}, "on_each_pair's_order": {"agree": 1, "disagree": 0}, "mean_difference": -25.0, "mean_absolute_difference_as_percent_of_the_mean_size": 31.5, "mean_absolute_difference_in_changes_between_members_as_percent_of_their_mean_size": 40.2}, "LC-ωPBE-D3(BJ) against ωB97M-V": {"on_each_member's_sign": {"agree": 2, "disagree": 0}, "on_each_pair's_order": {"agree": 1, "disagree": 0}, "mean_difference": -15.0, "mean_absolute_difference_as_percent_of_the_mean_size": 18.9, "mean_absolute_difference_in_changes_between_members_as_percent_of_their_mean_size": 11.0}, "ωB97M-V in C-PCM against ωB97M-V": {"on_each_member's_sign": {"agree": 2, "disagree": 0}, "on_each_pair's_order": {"agree": 1, "disagree": 0}, "mean_difference": -0.6, "mean_absolute_difference_as_percent_of_the_mean_size": 5.4, "mean_absolute_difference_in_changes_between_members_as_percent_of_their_mean_size": 104.9}}}, {"quantity": "the free energy of the whole reaction with the neutral reagent, between separate molecules with no explicit water at 25 °C, in kJ/mol", "methods_and_checks": ["Each cluster is a free molecule, whose name gives the bond that breaks after a dash, or as atoms 1 and 2 of its SMILES, and one step's rate isn't a film's etch rate. The functionals' values are def2-TZVPD single points by PySCF 2.15.1, in SMD water unless another continuum is named, on B3LYP-D4's structures, which a learned potential proposed, and with B3LYP-D4's vibrations. Any CCSD(T) is Psi4 1.11's DLPNO, with MP2's correction to the basis limit and ωB97M-V's solvation. The separate reactants are the cluster alone, and the etchant with its waters, each at 1 mol/L but for water, which is pure.", "Against eight measured equilibria, ωB97M-V's net reactions are 28 kJ/mol (109%) too favourable for the four in which HF replaces a borate's OH, and 6 (47%) off on average for the rest."], "members": [{"member": "Ga(OH)₂(H₂O)–PH₂", "ωB97M-V": -19.5, "PBE0-D3(BJ)": -9.1, "r²SCAN-D4": -17.5, "LC-ωPBE-D3(BJ)": -17.4, "CCSD(T)": -17.9, "ωB97M-V in C-PCM": -21.0}, {"member": "Ga(OH)₂(H₂O)–AsH₂", "ωB97M-V": -3.9, "PBE0-D3(BJ)": 5.7, "r²SCAN-D4": -3.4, "LC-ωPBE-D3(BJ)": -3.9, "CCSD(T)": -2.5, "ωB97M-V in C-PCM": -4.3}], "agreement": {"margin": 4.0, "all methods": {"on_each_member's_sign": {"agree": 1, "disagree": 1}, "on_each_pair's_order": {"agree": 1, "disagree": 0}}, "PBE0-D3(BJ) against ωB97M-V": {"on_each_member's_sign": {"agree": 1, "disagree": 0, "too_close_to_tell": 1}, "on_each_pair's_order": {"agree": 1, "disagree": 0}, "mean_difference": 10.0, "mean_absolute_difference_as_percent_of_the_mean_size": 85.5, "mean_absolute_difference_in_changes_between_members_as_percent_of_their_mean_size": 5.1}, "r²SCAN-D4 against ωB97M-V": {"on_each_member's_sign": {"agree": 1, "disagree": 0, "too_close_to_tell": 1}, "on_each_pair's_order": {"agree": 1, "disagree": 0}, "mean_difference": 1.25, "mean_absolute_difference_as_percent_of_the_mean_size": 10.7, "mean_absolute_difference_in_changes_between_members_as_percent_of_their_mean_size": 9.6}, "LC-ωPBE-D3(BJ) against ωB97M-V": {"on_each_member's_sign": {"agree": 1, "disagree": 0, "too_close_to_tell": 1}, "on_each_pair's_order": {"agree": 1, "disagree": 0}, "mean_difference": 1.05, "mean_absolute_difference_as_percent_of_the_mean_size": 9.0, "mean_absolute_difference_in_changes_between_members_as_percent_of_their_mean_size": 13.5}, "CCSD(T) against ωB97M-V": {"on_each_member's_sign": {"agree": 1, "disagree": 0, "too_close_to_tell": 1}, "on_each_pair's_order": {"agree": 1, "disagree": 0}, "mean_difference": 1.5, "mean_absolute_difference_as_percent_of_the_mean_size": 12.8, "mean_absolute_difference_in_changes_between_members_as_percent_of_their_mean_size": 1.3}, "ωB97M-V in C-PCM against ωB97M-V": {"on_each_member's_sign": {"agree": 1, "disagree": 0, "too_close_to_tell": 1}, "on_each_pair's_order": {"agree": 1, "disagree": 0}, "mean_difference": -0.95, "mean_absolute_difference_as_percent_of_the_mean_size": 8.1, "mean_absolute_difference_in_changes_between_members_as_percent_of_their_mean_size": 7.1}}}]}